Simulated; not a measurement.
{"formula": "SrSe2", "space_group": "I4/mcm", "property": "lattice thermal conductivity", "of": {"temperature_K": 600}, "method": {"name": "the phonons' Boltzmann equation with three-phonon, four-phonon and isotope scattering, and wave-like tunnelling between branches, on forces from r²SCAN+rVV10", "program": "The DFT code, phono3py 4.13 and FourPhonon 1.3, with our own scripts for the force constants", "known_error": "In our test of r²SCAN near 300 K on 7 crystals with such strongly damped phonons, it was typically a factor of 1.4 from the measured value, and mostly too low."}, "notes": ["The conductivity is a mean over directions, for the perfect lattice as it is at 0 K, whether or not that survives to this temperature.", "The force constants were fitted to the forces in 108 randomly displaced supercells, with Born charges found by perturbation theory with r²SCAN.", "The strongest bonds set the cubic forces' share, which says little of a loosely held atom.", "The carriers' medians are weighted by the heat that each mode carries, and that of the free path needn't be the product of the other two. These medians follow whichever modes still carry the heat, so more scattering can raise them.", "Branches are counted from the lowest at each wavevector.", "The phonons' mesh has 2,178 wavevectors, and a listed mode's share of the heat is that of all its equivalent wavevectors together. The modes nearest Γ also stand for the longer waves that the mesh misses, so their shares, and those of the lowest frequencies, depend on the mesh. The four-phonon rates are sampled at random, so the lifetime and share of a mode that is scattered mostly that way can be far off.", "Tunnelling between branches is in the conductivity, and is left out of the shares of the heat and of the medians.", "Wavevectors q are in the reciprocal axes of the conventional cell."], "caution": "Some of these results are doubtful; see the notes after them.", "structure": {"cell": {"a": 6.425, "c": 7.945}, "sites": [["Sr", "4a", 0, 0, 0.25], ["Se", "8h", 0.1321, 0.6321, 0]], "relaxed_in": "r²SCAN+rVV10", "starting_structure": "a calculated one from the Alexandria database"}, "values": {"conductivity_W_per_m_K": 1.6, "conductivity_by_axis_W_per_m_K": {"a": 1.7, "b": 1.7, "c": 1.4}, "isotopically_pure_conductivity_W_per_m_K": 1.6, "conductivity_in_100_nm_grains_W_per_m_K": 1.4, "conductivity_by_axis_within_one_100_nm_grain_W_per_m_K": {"a": 1.5, "b": 1.5, "c": 1.2}, "frequency_below_which_heat_is_carried_in_100_nm_grains_cm-1": {"50%": 65, "90%": 120}, "percent_of_heat_by_the_lowest_three_branches_in_100_nm_grains": 54, "lattice_thermal_diffusivity_mm2_per_s": 1.1, "isochoric_heat_capacity_MJ_per_m3_K": 1.5, "heat_carriers": {"median_free_path_nm": 6.0, "median_speed_km_per_s": 2.1, "median_lifetime_ps": 2.8, "percent_of_heat_capacity_that_carries_half_the_heat": 3.1}, "frequency_below_which_heat_is_carried_cm-1": {"50%": 60, "90%": 114}, "percent_of_heat_by_frequency_cm-1": {"0 to 20": 13, "20 to 40": 17, "40 to 60": 20, "60 to 80": 18, "80 to 100": 13, "100 to 120": 10, "120 to 140": 5, "over 140": 3}, "percent_of_heat_by_branch": {"1": 18, "2": 20, "3": 21, "4": 7, "5": 5, "6": 4, "7 to 18": 24}, "modes_that_carry_the_most_heat": [{"branch": 3, "at": "q = (1/11, 0, 0)", "equivalent_wavevectors": 4, "frequency_cm-1": 19, "speed_km_per_s": 4.0, "lifetime_ps": 31, "percent_of_heat": 3.0}, {"branch": 1, "at": "q = (1/11, 0, 1/9)", "equivalent_wavevectors": 8, "frequency_cm-1": 15, "speed_km_per_s": 2.3, "lifetime_ps": 54, "percent_of_heat": 2.9}, {"branch": 3, "at": "q = (0, 0, 1/9)", "equivalent_wavevectors": 2, "frequency_cm-1": 19, "speed_km_per_s": 3.9, "lifetime_ps": 53, "percent_of_heat": 2.4}, {"branch": 2, "at": "q = (1/11, 0, 0)", "equivalent_wavevectors": 4, "frequency_cm-1": 15, "speed_km_per_s": 3.2, "lifetime_ps": 30, "percent_of_heat": 1.9}, {"branch": 3, "at": "q = (1/11, 1/11, 0)", "equivalent_wavevectors": 4, "frequency_cm-1": 32, "speed_km_per_s": 4.7, "lifetime_ps": 15, "percent_of_heat": 1.7}, {"branch": 3, "at": "q = (2/11, 1/11, 1/9)", "equivalent_wavevectors": 16, "frequency_cm-1": 50, "speed_km_per_s": 4.2, "lifetime_ps": 5.2, "percent_of_heat": 1.4}, {"branch": 3, "at": "q = (1/11, 0, 1/9)", "equivalent_wavevectors": 8, "frequency_cm-1": 26, "speed_km_per_s": 3.9, "lifetime_ps": 8.6, "percent_of_heat": 1.4}, {"branch": 3, "at": "q = (2/11, 1/11, 0)", "equivalent_wavevectors": 8, "frequency_cm-1": 48, "speed_km_per_s": 4.4, "lifetime_ps": 8.5, "percent_of_heat": 1.3}], "heat_capacity_weighted_anharmonic_linewidth_percent_of_frequency": 4.6, "cubic_forces_at_classical_thermal_displacements_percent_of_harmonic": 28, "four_phonon_percent_of_heat_carrying_phonons_scattering": 15, "tunnelling_percent_of_conductivity": 12}, "ground_state": {"method": "r²SCAN+rVV10", "program": "dft", "energy_above_hull_meV_per_atom": 6, "magnetic_order": "none"}, "notes_on_the_results": {"notes": ["The conductivity would be 18% higher without four-phonon scattering, and 1% lower in the relaxation-time approximation.", "Our own correction for the longest sound waves, which phono3py's mesh samples poorly, gives 6% of the conductivity.", "The grains' walls are taken to scatter every phonon. The conductivity in grains includes 0.19 W/(m K) of tunnelling, which was calculated again with the walls' scattering added to the modes' widths. The values by axis within one grain include tunnelling.", "Tunnelling isn't calculated again for the mean values without four-phonon scattering and with one isotope of each element, but is held at 0.19 W/(m K).", "By the fitted force constants, the lowest optical mode at Γ is 43 cm⁻¹, moving the atoms mostly perpendicular to c, with 80% of its kinetic energy on Se and 20% on Sr; and the lowest mode of the waves that double the cell, at q = (1/2, 1/2, 0), is 51 cm⁻¹, moving the atoms mostly perpendicular to c, with 61% of its kinetic energy on Sr and 39% on Se. A mode can be low because its atoms are heavy, so these shares needn't show which atom is held most loosely.", "At 600 K its phonons are strongly damped. Heat then also shifts their frequencies, which is left out, and can change the value by a third or more.", "A separate calculation of its harmonic spectrum, by frozen waves, found no imaginary mode at its own wavevectors.", "The remaining notes are on the crystal's structure and ground state.", "Learned potentials relaxed some other structures of this formula and put them higher, and DFT didn't calculate them, so one may still be lower.", "At its size, the gap in r²SCAN+rVV10 is typically 20 to 40% too narrow, by our tests, and can be under half the real one."]}, "run_times": {"this_property": ["Drawing of randomly displaced supercells: 1 s on 4 vCPUs (AMD EPYC).", "r²SCAN+rVV10 single point, 68 runs: from 7 s (30 atoms, 2×2×2 k-mesh) to 17 s (30 atoms, 12 k-points) on 16 vCPUs (AMD EPYC), summing to 12 min.", "r²SCAN+rVV10 single point, 44 runs: from 11 s (18 atoms, 12 k-points) to 27 s (30 atoms, 6 k-points) on 4 vCPUs, summing to 12 min.", "r²SCAN DFPT permittivity and Born charges with their ground state (6 atoms, 5×5×5 k-mesh, further k-points of its own for the field's response): 46 s on 4 vCPUs (Intel Xeon).", "phono3py and FourPhonon, phonon Boltzmann transport with three-phonon scattering and randomly sampled four-phonon processes, after a fit of force constants to given forces (6 atoms, 2,178 three-phonon q-points): 3.2 min on 16 vCPUs (AMD EPYC).", "Together these used 4.8 vCPU-hours."]}}